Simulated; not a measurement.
{"series": "Selective deposition: each precursor, with no inhibitor, on two surfaces. The first is bare Cu(111), and the second is amorphous SiO₂ with 4.1 Si–CH₃ per nm²", "what_changes": "the precursor", "about": "These values are gathered from the members' own records, and the series may have further members that aren't given here. A pair of members is compared in the methods that have both. The methods disagree on it if two put it in opposite orders, each by more than any stated margin, and it's otherwise too close to tell if one is within that margin. Signs are counted likewise. A percentage is null where the mean size is within the margin. Agreement between methods doesn't show that they're right.", "quantities": [{"quantity": "the precursor's binding energy on the first clean surface less that on the second, in eV, which is negative where the first binds it more strongly", "methods_and_checks": ["Plane-wave PAW DFT, on periodic slabs. Learned potentials quenched any glass and proposed the poses and paths, and r²SCAN+rVV10 refined the lowest, so it gives the structures, bond lengths and charges. The other functionals' energies are single points on those structures, with hybrids only where the slab has a gap. A lower pose or path may exist, and only a few sorts of first reaction were searched. This method's transition states missed our check against measurements: r²SCAN+rVV10 put 18 of 19, mostly of small molecules on silicon and metals, lower against the gas than experiments do, and was off by 0.38 eV on average (76% of their mean size, or 3.7 decades in a rate at 250 °C), and rev-vdW-DF2 by 0.30 eV (59%). A second check judged r²SCAN+rVV10's mean errors by pass marks that we fixed beforehand. Its measurements are mostly of small molecules, and its desorptions mostly of weakly bound ones, near 200 K. The 55 free-energy barriers to desorption from metals were 22% off, mostly too high, which passes, but is no better than guessing one value for all (rev-vdW-DF2 was 30% off, mostly too low, and misses). Without Au and Ag r²SCAN+rVV10's error is 32%, which would miss. The 31 on bare oxides and graphite were 18% off, which passes (rev-vdW-DF2 was 29% off, and misses). The 20 prefactors of desorption were 1.5 decades off, mostly too high, which only just passes, but is no better than guessing one value for all. The 16 free-energy barriers to a first reaction on metals were 26% off, mostly too low, which misses (rev-vdW-DF2 was 26% off, mostly too low, and misses). The 14 free-energy barriers to a layer's decomposition on metals were 51% off, mostly too high, which misses, and is no better than guessing one value for all (rev-vdW-DF2 was 50% off, and misses). The worst was four times too high, in a perfect layer that left its fragments no free site, and 3 more layers gave no value. The 10 chances that a precursor reacts at a collision were 4.2 decades off, too high in 8, which misses, and is no better than guessing one value for all (rev-vdW-DF2 was 4.0 decades off, too high in 8, and misses). About half of those references are our estimates from the dose that saturates a face, whereas the calculation is for its best site. The 12 chances that H₂ or CH₄ reacts at a collision with a metal were 1.6 decades off, too high in 12, which passes (rev-vdW-DF2 was 1.0 decades off, too high in 10, and passes). The 43 full layers' densities were 27% off, which misses. On metals the outcome was right for 42 of 43 molecules that react on heating, and 18 of 27 that leave whole, which misses. Another 5 of its slowest cases hadn't ended. No rate was checked for a precursor of Mo, Ru or Hf, on a native oxide, or for any precursor on a layer. These are calculated steps on ideal slabs, and no forecast of whether or where a film grows, even where the methods agree. A rule that we built on such steps called 22 of 50 published cases of selective deposition rightly (44%), where always saying “no selectivity” gets 25."], "members": [{"member": "Hf(MeCp)₂Me(OMe) [methoxo(methyl)bis(methylcyclopentadienyl)hafnium]", "r²SCAN+rVV10": -0.46, "rev-vdW-DF2": -0.21, "optB88-vdW": -0.1}, {"member": "Hf(NEtMe)₄ [tetrakis(ethylmethylamido)hafnium]", "r²SCAN+rVV10": -1.07, "rev-vdW-DF2": -0.54, "optB88-vdW": -0.31}, {"member": "HfCl₄ [hafnium tetrachloride]", "r²SCAN+rVV10": -0.3, "rev-vdW-DF2": 0.04, "optB88-vdW": 0.21}, {"member": "HfCp(NMe₂)₃ [(cyclopentadienyl)tris(dimethylamido)hafnium]", "note": "Its binding on Cu(111) has these doubts. The bound molecule comes within 2.3 Å of its periodic image, so its energy includes that contact.", "r²SCAN+rVV10": -0.6, "rev-vdW-DF2": -0.1, "optB88-vdW": 0.04}], "agreement": {"margin": 0.05, "all methods": {"on_each_member's_sign": {"agree": 2, "disagree": 1, "too_close_to_tell": 1}, "on_each_pair's_order": {"agree": 5, "disagree": 1}}, "rev-vdW-DF2 against r²SCAN+rVV10": {"on_each_member's_sign": {"agree": 3, "disagree": 0, "too_close_to_tell": 1}, "on_each_pair's_order": {"agree": 5, "disagree": 1}, "mean_difference": 0.405, "mean_absolute_difference_as_percent_of_the_mean_size": 66.7, "mean_absolute_difference_in_changes_between_members_as_percent_of_their_mean_size": 40.8}, "optB88-vdW against r²SCAN+rVV10": {"on_each_member's_sign": {"agree": 2, "disagree": 1, "too_close_to_tell": 1}, "on_each_pair's_order": {"agree": 5, "disagree": 1}, "mean_difference": 0.568, "mean_absolute_difference_as_percent_of_the_mean_size": 93.4, "mean_absolute_difference_in_changes_between_members_as_percent_of_their_mean_size": 54.3}}}]}